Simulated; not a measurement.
{"formula": "C10H8N8Pt", "space_group": "C2/c", "property": "electric field gradients and quadrupole couplings", "method": {"name": "r²SCAN+rVV10", "program": "dft", "known_error": "In our tests on 74 crystals, 83 quadrupole couplings of various elements lay typically 10% from the measured ones, and within 25% four times in five, though small ones can be far off."}, "notes": ["The gradients are for atoms at rest. Vzz is the tensor's principal value of largest size. A coupling is the size of eQVzz/h, for the isotope's tabulated quadrupole moment Q (Stone, IAEA, INDC(NDS)-0833, 2021). A site's number counts its element's sites in the structure's order.", "Spin–orbit coupling is left out, which can move the gradients at and beside Pt. In our tests it moved some heavy elements' by next to nothing, and Bi's in Bi₂Se₃ by over half.", "Our tests had no ²H, and no ¹⁴N in a molecule. Where water or a CH₃, NH₃ or NH₄ group turns, a measured coupling is an average, and can be far smaller.", "The remaining notes are on the crystal's structure and ground state.", "r²SCAN makes azides too stable beside N₂. So an azide can seem stable though the real one would release energy by giving off N₂.", "In a crystal of molecules, the gap in r²SCAN+rVV10 was typically 35 to 45% narrower than by G₀W₀ in our tests."], "caution": "Some of these results are doubtful; see the notes after them.", "values": {"sites": {"Pt": {"Vzz_1e21_V_per_m2": null}, "C1": {"Vzz_1e21_V_per_m2": -2.34, "asymmetry": 0.59}, "C2": {"Vzz_1e21_V_per_m2": 3.02, "asymmetry": 0.22}, "C3": {"Vzz_1e21_V_per_m2": 3.3, "asymmetry": 0.08}, "C4": {"Vzz_1e21_V_per_m2": -3.31, "asymmetry": 0.83}, "C5": {"Vzz_1e21_V_per_m2": 3.87, "asymmetry": 0.07}, "N1": {"Vzz_1e21_V_per_m2": -3.09, "asymmetry": 0.44, "Vzz_axis": "at 89° to its shortest bond (to N)", "isotope": "14N", "quadrupole_coupling_size_MHz": 1.53, "highest_NQR_line_MHz": 1.31}, "N2": {"Vzz_1e21_V_per_m2": 1.35, "asymmetry": 0.73, "Vzz_axis": "along a", "isotope": "14N", "quadrupole_coupling_size_MHz": 0.666, "highest_NQR_line_MHz": 0.62}, "N3": {"Vzz_1e21_V_per_m2": -3.38, "asymmetry": 0.22, "Vzz_axis": "at 55° to its shortest bond (to C)", "isotope": "14N", "quadrupole_coupling_size_MHz": 1.67, "highest_NQR_line_MHz": 1.34}, "N4": {"Vzz_1e21_V_per_m2": 6.99, "asymmetry": 0.28, "Vzz_axis": "towards a neighbouring N", "isotope": "14N", "quadrupole_coupling_size_MHz": 3.45, "highest_NQR_line_MHz": 2.83}, "H1": {"Vzz_1e21_V_per_m2": 2.79, "asymmetry": 0.07, "isotope": "2H", "quadrupole_coupling_size_MHz": 0.193, "highest_NQR_line_MHz": 0.148}, "H2": {"Vzz_1e21_V_per_m2": 2.88, "asymmetry": 0.04, "isotope": "2H", "quadrupole_coupling_size_MHz": 0.199, "highest_NQR_line_MHz": 0.151}, "H3": {"Vzz_1e21_V_per_m2": 2.85, "asymmetry": 0.03, "isotope": "2H", "quadrupole_coupling_size_MHz": 0.197, "highest_NQR_line_MHz": 0.149}, "H4": {"Vzz_1e21_V_per_m2": 2.71, "asymmetry": 0.06, "isotope": "2H", "quadrupole_coupling_size_MHz": 0.187, "highest_NQR_line_MHz": 0.143}}}, "structure": {"cell": {"a": 10.869, "b": 15.267, "c": 6.897, "beta": 95.57}, "sites": [["Pt", "4e", 0, 0.1063, 0.25], ["C", "8f", 0.0645, 0.0747, 0.7903], ["C", "8f", 0.1371, 0.1491, 0.8239], ["C", "8f", 0.1941, 0.4431, 0.0561], ["C", "8f", 0.2303, 0.0152, 0.4051], ["C", "8f", 0.241, 0.36, 0.0986], ["N", "8f", 0.0633, 0.3284, 0.4972], ["N", "8f", 0.0888, 0.2645, 0.422], ["N", "8f", 0.1126, 0.0064, 0.3294], ["N", "8f", 0.1239, 0.1991, 0.3464], ["H", "8f", 0.0987, 0.2134, 0.7891], ["H", "8f", 0.0995, 0.4521, -0.0047], ["H", "8f", 0.1828, 0.3028, 0.074], ["H", "8f", 0.2377, 0.4184, 0.5683]], "relaxed_in": "r²SCAN+rVV10", "starting_structure": "a measured one from the Crystallography Open Database"}, "ground_state": {"method": "r²SCAN+rVV10", "program": "dft", "energy_above_hull_meV_per_atom": 316, "magnetic_order": "none"}, "notes_on_the_results": {"notes": ["In 10²¹ V/m², Vzz comes out as +19.1 (asymmetry 0.04) at Pt. That isn't given as a value, since it's what is left of large parts that cancel, on which our codes have disagreed.", "By Löwdin's projections, N1's p orbital along the axis of Vzz holds 1.30 electrons, and the two across it 1.19 each on average; N3's p orbital along the axis of Vzz holds 1.43 electrons, and the two across it 1.24 each on average; N4's p orbital along the axis of Vzz holds 1.13 electrons, and the two across it 1.41 each on average. These counts move charge from anions to cations, so they compare only between sites with like neighbours, and to about 0.03 electron. In our tests such counts followed large changes of a gradient, but not always those of about 10%.", "Where the asymmetry is near 1, Vzz's sign and axis say little."]}, "run_times": {"this_property": ["r²SCAN+rVV10 single point with electric field gradients (54 atoms, 72 k-points): 13 s on 16 vCPUs (AMD EPYC).", "r²SCAN+rVV10 single point (54 atoms, 72 k-points): 45 s on 16 vCPUs (Intel Xeon).", "Together these used 15 vCPU-minutes."]}}